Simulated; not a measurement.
{"formula": "Ag3Cu2PuO6", "space_group": "C2/m", "property": "relaxed structure and formation energy", "method": {"name": "r²SCAN", "program": "dft", "known_error": "On compounds of Pa to Cm in our tests, with or without rVV10, it missed over 50 measured formation enthalpies by 0.07 to 0.08 eV per atom and 147 volumes by 2.2% on average."}, "notes": ["A learned potential took the relaxation's first steps, and DFT finished it. No distortion of lower symmetry was looked for, except any that an order of spins or orbitals brings, so the crystal may be unstable against one.", "The values with spin–orbit coupling rest on a further run, with no atom moved and the spins started along c. All the others leave it out. With Pa to Cm we haven't tested the coupling's effect on the formation energy against measurement, and it can differ much between functionals and between programs.", "The hull is built from a list of measured and predicted phases of these elements, in the same method. Most of those were relaxed by a learned potential and then loosely by DFT, which in a few left the potential's cell as it was.", "In our tests the cohesive energies of 22 transition metals missed by 0.4 eV per atom on average, and a compound carries its elements' errors in proportion.", "In our tests the cohesive energies of Th to Cm missed by up to 1 eV per atom.", "The density takes Pu's mass number as 244.", "A label such as Ag1 counts that element's sites, in the structure's order.", "The formation energy is relative to fcc Ag, fcc Cu, distorted δ-Pu (not its usual form, antiferromagnetic in r²SCAN, unlike the real metal) and O₂ molecules.", "Our list of phases has no other structure of this formula, so none was compared.", "r²SCAN binds monovalent Cu in oxides too weakly against divalent Cu and the metal, by about 0.1 eV for each Cu atom in our test against measurement. So it makes Cu₂O unstable against CuO and Cu, though the real one is stable.", "A partly filled 5f shell has several states in r²SCAN, and a calculation can end in one that is up to 0.1 eV per atom above the lowest, with another gap and another ranking of the magnetic orders.", "The moments on plutonium are the spins alone, without the orbital moment, which opposes the spin and is usually as large or larger. The real moments on plutonium, and their order, may be quite different, or they may vanish.", "Plutonium has no stable isotope, so this crystal is radioactive.", "Its gap is called direct or indirect in the zone of the magnetic cell, which is twice as large as the crystal's primitive cell and folds its bands. r²SCAN puts the filled 5f levels of plutonium too high and the empty ones too low, so the real gap may be much wider than r²SCAN's, as it was by 1.5 to 2 eV in our tests of three dioxides.", "With spin–orbit coupling a gap in r²SCAN is usually too narrow, so it needn't be nearer the real one than the gap without.", "r²SCAN can choose the wrong magnetic order, or give one to a crystal that really has none."], "caution": "Some of these results are doubtful; see the notes after them.", "values": {"formation_energy_eV_per_atom": -1.175, "energy_above_hull_meV_per_atom": 62, "cohesive_energy_eV_per_atom": 4.23, "band_gap_eV": 0.73, "gap_is_direct": false, "least_direct_gap_eV": 0.75, "density_g_per_cm3": 7.98, "volume_Å3_per_atom": 13.71, "magnetic_order": "antiferromagnetic", "kind_of_order_is_decided_in_this_method": true, "net_moment_μB_per_formula_unit": 0.0, "formation_energy_with_spin_orbit_eV_per_atom": -1.197, "band_gap_with_spin_orbit_eV": 0.57, "dimensions_of_bonding": 3, "is_polar": false, "nearest_neighbours_Å": {"Cu–O": 1.97, "Ag–O": 2.05, "Pu–O": 2.08}, "neighbours": {"Ag1": "2 O at 2.12 Å (180° apart) and 2 Ag at 2.94 Å", "Ag2": "2 O at 2.05 Å (178° apart) and 6 Ag at 2.94 to 3.28 Å", "Cu": "6 O (2 at 1.97, 2 at 1.98 and 2 at 2.43 Å) [CuO₆ octahedron, uneven bonds, angles 84 to 100°]", "Pu": "6 O (4 at 2.08 and 2 at 2.30 Å) [PuO₆ octahedron, uneven bonds, angles 80 to 100°]", "O1": "2 Cu at 1.97 Å, 1 Ag at 2.12 Å and 1 Pu at 2.30 Å", "O2": "2 Cu at 1.98 and 2.43 Å, 1 Ag at 2.05 Å and 1 Pu at 2.08 Å"}, "shortest_distances_of_other_pairs_Å": {"Cu–Cu": 2.9, "Cu–Pu": 3.06, "Ag–Cu": 3.58, "Ag–Pu": 3.63}, "lowest_mixture_of_other_formulas": [{"formula": "AgCuO2", "space_group": "P6_3/mmc", "share_of_atoms": 0.5, "formation_energy_eV_per_atom": -0.511}, {"formula": "PuO2", "space_group": "Fm-3m", "share_of_atoms": 0.25, "formation_energy_eV_per_atom": -3.581, "structure_is_from": "the Materials Project"}, {"formula": "Ag3O", "space_group": "P-31m", "share_of_atoms": 0.167, "formation_energy_eV_per_atom": -0.128, "structure_is_from": "the Materials Project"}, {"formula": "CuO", "space_group": "C2/c", "share_of_atoms": 0.083, "formation_energy_eV_per_atom": -0.771, "structure_is_from": "the Materials Project"}], "energy_above_that_mixture_meV_per_atom": 62}, "structure": {"cell": {"a": 5.764, "b": 9.016, "c": 6.546, "beta": 104.68}, "sites": [["Ag", "2a", 0, 0, 0], ["Ag", "4g", 0, 0.3265, 0], ["Cu", "4h", 0, 0.1607, 0.5], ["Pu", "2d", 0, 0.5, 0.5], ["O", "4i", 0.0971, 0, 0.3353], ["O", "8j", 0.0754, 0.3227, 0.3226]], "relaxed_in": "r²SCAN", "before_relaxation": {"source": "a calculated one from the Alexandria database", "space_group": "C2/m", "cell": {"a": 5.742, "b": 9.131, "c": 6.601, "beta": 103.19}, "sites": [["Ag", "2a", 0, 0, 0], ["Ag", "4g", 0, 0.3299, 0], ["Cu", "4h", 0, 0.1625, 0.5], ["Pu", "2d", 0, 0.5, 0.5], ["O", "4i", 0.1071, 0, 0.3349], ["O", "8j", 0.0847, 0.3266, 0.3229]]}}, "notes_on_the_results": {"notes": ["Through its 6 O, Cu shares edges with 3 Cu and 3 Pu. Through its 6 O, Pu shares edges with 6 Cu. That count leaves out Ag.", "The AgCuO₂ in the mixture lies 28 meV per atom below a measured form, which is in space group C2/m (COD 1509290).", "Spin–orbit coupling changes the gap by at most a third, and on average narrows the direct gaps by under a third of the least one, so the bands are taken not to be inverted by it. Its band edges weren't searched for again with spin–orbit coupling, so its gap with that may be too wide."]}, "run_times": {"relaxation_and_ground_state": ["The learned potential PET-OMat, first guess at the structure, which DFT may not use (12 atoms): 8 s on 4 vCPUs (Intel Xeon).", "r²SCAN single point, 9 runs (12 atoms): from 32 s (84 k-points, light settings) to 2.8 min (84 k-points, spin-polarised, light settings) on 4 vCPUs (Intel Xeon), summing to 16 min.", "r²SCAN single point, 28 runs (spin-polarised): from 25 s (24 atoms, 42 k-points, light settings) to 4.1 min (24 atoms, 48 k-points, light settings) on 16 vCPUs (Intel Xeon), summing to 40 min.", "r²SCAN relaxation, 4 runs (spin-polarised): from 2.6 min (12 atoms, 120 k-points, 9 steps) to 11 min (24 atoms, 72 k-points, 9 steps) on 16 vCPUs (Intel Xeon), summing to 20 min.", "r²SCAN single point with band energies, 4 runs (24 atoms, spin-polarised): from 49 s (45 k-points, bands at 12 k-points) to 2.6 min (120 k-points, bands at 70 k-points) on 16 vCPUs, summing to 6.5 min.", "r²SCAN+SOC single point with band energies (24 atoms, 45 k-points, bands at 12 k-points): 6.0 min on 16 vCPUs (Intel Xeon).", "Together these used 20 vCPU-hours."]}}